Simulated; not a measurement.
{"formula": "MoPt4Cu", "space_group": "C2/m", "property": "optical response and colour of a metal", "method": {"name": "r²SCAN", "program": "dft", "known_error": "In our tests on 21 metals, its reflectance near 633 nm missed the measured one by 4 percentage points in the median, but by 19 to 28 in copper, TiN and AuAl₂, and in an earlier test by 38 in VN."}, "notes": ["The spectrum is that of independent particles, without local fields or spin–orbit coupling. The free electrons' damping isn't calculated, but taken as 0.1 eV. The transitions between bands are smeared by 0.1 eV, and their lifetimes, which would smooth peaks and dips, are left out.", "A reflectance is a flat surface's at normal incidence, and the colour is that of its mirror reflection in daylight. They and ε are means over polarisations. The film is free-standing and has that mean ε, and the sunlight is AM1.5G. The sphere is far smaller than the wavelength, and a value for a range is a mean over photon energy.", "The lowest plasmon is taken as the first energy at which ε₁ rises through zero with an ε₂ under 2, or under 5 if that zero is sharp."], "values": {"unscreened_plasma_energy_of_free_electrons_eV": 5.2, "least_unscreened_plasma_energy_over_polarisations_eV": 3.8, "polarisation_of_plasmon_and_onset": "in the direction in which the crystal conducts best", "lowest_plasmon_eV": null, "interband_onset_eV": null, "reflectance_percent": {"450 nm": 68, "550 nm": 69, "633 nm": 69, "650 nm": 69}, "permittivity_at_633_nm": {"ε1": -9.6, "ε2": 38}, "interband_ε2": {"0.5 eV": 112, "0.75 eV": 79, "1 eV": 59, "1.25 eV": 53, "1.5 eV": 45, "2 eV": 37, "3 eV": 18, "5 eV": 6.6}, "plasmonic_quality_−ε1/ε2_at_633_nm": 0.25, "colour_CIELAB": {"L*": 86, "a*": 0, "b*": 1, "C*": 1}, "sunlight_absorbed_by_an_opaque_piece_percent": 29, "daylight_through_a_10_nm_film_percent": 11, "width_of_hyperbolic_range_eV": 0.0, "absorption_of_a_small_sphere_in_water_um2_per_um3": {"400 to 700 nm": 9.2, "700 to 1350 nm": 2.7}, "mean_interband_ε2_from_800_to_2500_nm": 66}, "structure": {"cell": {"a": 9.211, "b": 2.745, "c": 7.682, "beta": 114.61}, "sites": [["Mo", "2a", 0, 0, 0], ["Pt", "4i", 0.3341, 0, 0.169], ["Pt", "4i", 0.3391, 0, 0.6652], ["Cu", "2c", 0, 0, 0.5]], "relaxed_in": "r²SCAN", "starting_structure": "a calculated one from the Alexandria database"}, "ground_state": {"method": "r²SCAN", "program": "dft", "energy_above_hull_meV_per_atom": 65, "magnetic_order": "none"}, "notes_on_the_results": {"notes": ["The free electrons' plasma energy is 5.20 eV (7.0 along b, 4.2 at 8° from c and 3.8 nearly perpendicular to the bc plane). The plasmon is given for light polarised in the direction in which the crystal conducts best. That polarisation's ε₁ first rises through zero at 8.56 eV, but with an ε₂ of 4.1 that is too damped to count as a plasmon. With such a loss a zero counts only if its width is under a fifth of its energy, and this one's width is more than that energy. That polarisation has no plasmon up to 24 eV.", "For light polarised in the direction in which the crystal conducts best, the ε₂ of the transitions between bands is already over 1 at 0.3 eV, the lowest energy that is looked at, so no onset is given.", "At 633 nm, by axis, ε is −17 + 27i along b, −12 + 35i perpendicular to the ab plane and 0.29 + 52i along a. Depending on the polarisation, the reflectance runs from 68 to 72%, a contrast of 4 points.", "The absorption of a small sphere of it in water has no strong, clear peak between 0.5 and 5 eV, but rises to 80 μm² per μm³ by 5 eV. The sphere's plasmon needs ε₁ near −3.5 and a small ε₂.", "From 0.76 eV to 1.96 eV, ε₁ is negative for one polarisation and positive for another. But to count as hyperbolic it has to be larger in size than ε₂ in both, and no such range is 0.05 eV wide. Within that stretch it comes nearest at 1.68 eV, where ε is −24 + 33i along b and 11 + 45i at 3° from a."]}, "run_times": {"this_property": ["r²SCAN single point with independent-particle optics (6 atoms, 735 k-points, 108 bands, k·p interpolation between the k-points): 2.0 min on 4 vCPUs (AMD EPYC)."]}}